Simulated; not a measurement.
{"property": "migration barrier, by several methods", "host": "La2O3", "host_structure": "hexagonal", "defect": "interstitial Ni", "charge": 0, "unpaired_electrons": 0, "definition": "The highest point of the lowest path that was found on which the guest can travel without end in at least one direction, counted from the defect's lowest form (a form is a relaxed local minimum), at a fixed charge and spin. As for diffusion in equilibrium, the path needn't pass through that form, though a guest that starts there has to get out of it first. The guest may take a host atom's site while that atom stays beside it (within 3.3 Å for the lowest form, unless the path has a lower one, and about 4.7 Å on the way, or 0.3 Å more in the larger cell). It leaves out the energy to form the defect, and any trapping at others. That path is r²SCAN's, for travel within the (0 0 1) plane. A rough first look in r²SCAN tried the charges +2, +1 and 0. This one was taken as the lowest of those over part of the gap. It needn't be the stable one at a given Fermi level.", "in_every_method": "The structures are r²SCAN's, in fixed supercells on the host's r²SCAN lattice, and the other methods' values are at those. A method shares the doubts of those that it builds on. There is no zero-point, thermal or spin–orbit term, and the two functionals have no added dispersion term. The values are for supercells with no spin polarisation, and a state with opposite moments on two parts of the defect can be lower.", "check_against_measurements": "The only measured barriers of interstitials in oxides were of H, Li and He in TiO₂, SnO₂ and In₂O₃. The methods agreed far better with each other than with those. The search can miss a lower form or path, which no later method would mend, and a measured barrier can include trapping or be along a harder direction.", "methods": [{"method": "r²SCAN", "program": "dft", "how": "Plane-wave PAW DFT, on the host's r²SCAN lattice, with the supercell fixed and all atoms free. Forms were relaxed from many starts and joined by climbing-image elastic bands, in r²SCAN at 420 eV, in 90 sites with one mean-value k-point. The search then went on from its low forms and hops in 240 sites with the Γ point. In all it took 115 relaxations and 84 bands in r²SCAN. r²SCAN's barrier is from single points on the deciding structures, at 520 eV with one mean-value k-point. Those runs were made earlier, and aren't among the times below.", "known_error": "It missed 5 measured barriers in oxides by 0.42 eV on average (at worst 1.16 too low).", "barrier_eV": 0.67}, {"method": "HSE06", "program": "dft", "how": "r²SCAN's value, plus the change from r²SCAN to HSE06 in self-consistent single points, in 90 sites at 520 eV with one mean-value k-point.", "known_error": "It missed 5 measured barriers in oxides by 0.44 eV on average (at worst 1.17 too low).", "barrier_eV": 0.82}, {"method": "RPA+ on r²SCAN's orbitals", "program": "dft", "how": "r²SCAN's value, plus the change from r²SCAN to exact exchange with random-phase correlation and a local short-range correction, evaluated once on r²SCAN's orbitals. That is for the whole cell of 90 sites at 500 eV, without the cores' correlation, at the one k-point (½, ½, 0).", "known_error": "It missed 5 measured barriers in oxides by 0.47 eV on average (at worst 1.16 too low). Another k-point moved its change by up to 0.24 eV in a test with a small gap, and by 0.03 or less in four others.", "barrier_eV": 0.6, "each_run_with_its_scf": ["36.4 minutes on 32 vCPUs, with 27 GiB", "38.0 minutes on 32 vCPUs, with 27 GiB"]}, {"method": "RPA+ on HSE06's orbitals", "program": "dft", "how": "HSE06's value, plus the change from HSE06 to exact exchange with random-phase correlation and a local short-range correction, evaluated once on HSE06's orbitals. That is for the whole cell of 90 sites at 500 eV, without the cores' correlation, at the one k-point (½, ½, 0).", "known_error": "It missed 5 measured barriers in oxides by 0.47 eV on average (at worst 1.16 too low). Other k-points moved its change by up to 0.05 eV in five hops in Si and Ge.", "barrier_eV": 0.62, "each_run_with_its_scf": ["44.7 minutes on 32 vCPUs, with 43 GiB", "50.5 minutes on 32 vCPUs, with 43 GiB"]}, {"method": "CCSD(T) embedded in RPA+", "program": "dft", "how": "The value in RPA+ on HSE06's orbitals, plus the change when coupled cluster with singles, doubles and perturbative triples replaces it for 50 electrons on and around 1 Ni and 4 O, in the same cell and at the same k-point. It keeps about 8 to 11 virtual natural orbitals for each occupied one, with an MP2 correction for more. The rest of the crystal stays in RPA+.", "known_error": "It missed 5 measured barriers in oxides by 0.46 eV on average (at worst 1.13 too low). A larger region or more virtual orbitals moved it by up to 0.03 eV in five simple closed-shell hops.", "barrier_eV": 0.55, "each_run_with_its_scf_and_rpa": ["99.8 minutes on 32 vCPUs, with 43 GiB", "93.9 minutes on 32 vCPUs, with 43 GiB"]}], "warnings_in_those_runs": {"correlation_precision": "With these settings, the correlated method runs partly below double precision."}, "structures": {"about": "r²SCAN's places in the smaller cell, in Å, of the atoms near the change, at the minimum and then at the saddle, where like atoms are paired by nearness. The saddle needn't lie beside the minimum, so the arrows needn't show a single hop, and an atom's periodic image may be nearer to the guest than the place that is shown. A star marks CCSD(T)'s region.", "unit_cell_ang": [[3.936, 0.0, 0.0], [-1.968, 3.408, 0.0], [0.0, 0.0, 6.124]], "supercell_ang": [[-5.904, 10.225, 0.0], [-5.904, -10.225, 0.0], [0.0, 6.817, 12.248]], "atoms": ["Ni* 0.00 0.00 0.00 → 0.40 0.56 2.15", "O* 1.16 0.67 1.33 → 1.21 0.62 0.44", "O* -1.23 -0.71 -1.06 → -1.03 -0.59 -0.92", "O* -0.73 1.95 3.25 → -0.60 1.76 3.23", "O* 1.32 -1.60 3.25 → 1.28 -1.34 3.07", "La 1.45 -1.81 0.86 → 1.29 -1.71 0.62", "La 3.18 1.84 0.72 → 3.22 1.87 0.79", "La 1.21 0.70 3.84 → 1.38 0.76 4.39", "La -0.84 2.16 0.86 → -0.86 2.00 0.47", "La 1.28 0.74 -2.31 → 1.24 0.70 -2.17", "O 3.33 -0.51 -0.73 → 3.48 -0.58 -0.84", "O 3.14 1.82 3.13 → 3.17 1.82 3.21", "O 1.23 3.14 -0.72 → 1.24 3.29 -0.82", "O -2.70 0.77 1.43 → -2.70 0.79 1.37", "O -0.68 -2.72 1.43 → -0.69 -2.71 1.40", "La -2.67 -1.54 0.80 → -2.66 -1.52 0.75"]}, "run_times": ["r²SCAN single point, in the DFT code, 2 runs (91 atoms): 15 to 19 s each on 16 vCPUs (AMD EPYC).", "HSE06 single point, in the DFT code, 2 runs (91 atoms): 72 to 85 s each on 16 vCPUs (AMD EPYC).", "RPA+ single point on r²SCAN's orbitals, in the DFT code, 2 runs (91 atoms): 2,183 to 2,280 s each on 32 vCPUs (AMD EPYC).", "RPA+ single point on HSE06's orbitals, in the DFT code, 2 runs (91 atoms): 2,681 to 3,032 s each on 32 vCPUs (AMD EPYC).", "CCSD(T) within RPA+ single point on HSE06's orbitals, in the DFT code, 2 runs (91 atoms): 5,636 to 5,992 s each on 32 vCPUs (AMD EPYC)."]}